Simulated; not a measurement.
{"formula": "BaLa2Ti3O10", "space_group": "Cmcm", "property": "dielectric response", "method": {"name": "r²SCAN perturbation theory, at 0 K", "program": "dft", "known_error": "In our tests against measurements, in r²SCAN, electronic permittivities under 5, in transition metals' compounds, were typically 10% off (4 crystals), and static ones over 40 were from 6 to 130% too high, the largest worst (8, mostly measured at room temperature)."}, "notes": ["The indices and the reflectance, at normal incidence, hold well below the gap and above the vibrations, and the polarisability is by Clausius and Mossotti's relation. A single permittivity is a mean over directions, and the single index and the reflectance follow from the mean electronic permittivity. The principal indices are listed lowest first, and the birefringence is their spread.", "Tensors have x along a and y in the plane of a and b, and a Born tensor is that of the atom at its site's listed position, with a row for each direction of the field. An element's sites are numbered in the structure's order.", "The listed frequencies are harmonic, at Γ and transverse, with each degenerate set given once. Stability away from Γ wasn't calculated.", "The remaining notes are on the crystal's structure and ground state.", "The gap in r²SCAN is typically 20 to 30% too narrow, by our tests."], "values": {"static_permittivity": 76.5, "electronic_permittivity": 4.98, "ionic_permittivity": 71.5, "refractive_index": 2.23, "principal_refractive_indices": [2.166, 2.257, 2.274], "birefringence": 0.108, "reflectance_below_the_gap": 0.145, "electronic_polarisability_Å3_per_formula_unit": 29.0, "static_permittivity_tensor": [[82.3, 0, 0], [0, 27.0, 0], [0, 0, 120]], "electronic_permittivity_tensor": [[5.09, 0, 0], [0, 4.69, 0], [0, 0, 5.17]], "born_charges_e": [{"site": "Ba", "mean": 2.99, "tensor": [[2.5, 0, 0], [0, 3.47, 0], [0, 0, 2.99]]}, {"site": "La1", "mean": 4.09, "tensor": [[4.53, 0, 0], [0, 3.75, 0], [0, 0, 3.98]]}, {"site": "La2", "mean": 4.1, "tensor": [[4.47, 0, 0], [0, 3.24, 0], [0, 0, 4.6]]}, {"site": "Ti1", "mean": 6.08, "tensor": [[6.68, 0, 0], [0, 5.13, -0.02], [0, -0.1, 6.44]]}, {"site": "Ti2", "mean": 5.43, "tensor": [[5.46, 0, 0], [0, 4.97, 0.28], [0, 0, 5.87]]}, {"site": "O1", "mean": -3.01, "tensor": [[-5.35, 0, 0], [0, -1.65, 0.12], [0, 0.06, -2.04]]}, {"site": "O2", "mean": -2.88, "tensor": [[-1.78, 0, 0], [0, -1.67, 0], [0, 0, -5.18]]}, {"site": "O3", "mean": -2.9, "tensor": [[-2.49, 0, 0], [0, -1.85, 0], [0, 0, -4.35]]}, {"site": "O4", "mean": -3.06, "tensor": [[-2.3, 0, 0], [0, -1.75, 0], [0, 0, -5.12]]}, {"site": "O5", "mean": -2.84, "tensor": [[-2.6, 0, 0], [0, -3.49, -0.27], [0, -0.39, -2.43]]}, {"site": "O6", "mean": -2.45, "tensor": [[-1.47, 0, 0], [0, -4.08, -0.25], [0, -0.5, -1.82]]}, {"site": "O7", "mean": -2.84, "tensor": [[-4.52, 0, 0], [0, -1.74, 0.08], [0, -0.02, -2.28]]}], "infrared_active_frequencies_cm-1": [68, 72, 80, 87, 88, 94, 109, 126, 151, 158, 169, 179, 186, 188, 207, 208, 217, 224, 231, 232, 264, 277, 287, 292, 298, 302, 330, 337, 340, 367, 392, 399, 445, 471, 494, 496, 512, 513, 545, 549, 552, 585, 644, 784, 827], "permittivity_that_each_adds": [18.2, 0.81, 4.62, 8.61, 0.16, 1.05, 1.41, 12.1, 2.45, 3.27, 5.78, 0.04, 0.66, 3.84, 0.01, 0.1, 0.01, 1.27, 1.61, 0.14, 0.17, 1.58, 0.0, 0.5, 0.64, 0.0, 0.0, 0.01, 0.0, 0.15, 0.51, 0.03, 0.53, 0.1, 0.01, 0.0, 0.05, 0.09, 0.22, 0.19, 0.0, 0.48, 0.04, 0.0, 0.1], "other_optical_frequencies_cm-1": [63, 64, 66, 93, 95, 102, 116, 119, 128, 148, 152, 159, 159, 170, 198, 224, 227, 230, 235, 257, 262, 281, 288, 294, 295, 299, 308, 321, 328, 330, 330, 360, 370, 374, 460, 461, 473, 506, 513, 517, 523, 524, 525, 656, 670, 757, 793, 879], "highest_polar_longitudinal_frequency_cm-1": 880}, "structure": {"cell": {"a": 3.914, "b": 28.37, "c": 7.679}, "sites": [["Ba", "4c", 0, 0.2589, 0.25], ["La", "4c", 0, 0.4266, 0.25], ["La", "4c", 0, 0.579, 0.25], ["Ti", "4a", 0, 0, 0], ["Ti", "8f", 0, 0.1473, 0.5039], ["O", "4b", 0, 0.5, 0], ["O", "4c", 0, 0.1456, 0.25], ["O", "4c", 0, 0.875, 0.25], ["O", "4c", 0, 0.9865, 0.25], ["O", "8f", 0, 0.0669, 0.0424], ["O", "8f", 0, 0.2081, 0.5433], ["O", "8f", 0, 0.367, 0.0064]], "relaxed_in": "r²SCAN", "starting_structure": "a calculated one from the Materials Project"}, "ground_state": {"method": "r²SCAN", "program": "dft", "energy_above_hull_meV_per_atom": 0, "magnetic_order": "none"}, "notes_on_the_results": {"notes": ["Of the 71.5 that the ions add to the mean permittivity, 18.2 comes from the vibration at 68 cm⁻¹ (kinetic energy 50% La, 23% Ba and 22% O), 12.1 from that at 126 cm⁻¹ (63% Ti and 26% O) and 8.61 from that at 87 cm⁻¹ (44% Ba and 38% O). The polar vibrations' mean frequency, weighted by what each adds and taken over inverse squares, is 97 cm⁻¹.", "The lowest optical vibration's kinetic energy is 89% Ba, and the highest one's 74% O and 26% Ti.", "The structure's symmetry forbids piezoelectricity."]}, "run_times": {"this_property": ["r²SCAN DFPT Γ-point phonons, permittivity and Born charges with their ground state (32 atoms, 60 k-points, further k-points of its own for the field's response): 3.6 min on 16 vCPUs (AMD EPYC)."]}}